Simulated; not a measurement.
{"material": "amorphous Si₆₈Ba₁₆Al₁₀P₆ oxide", "nominal_atomic_percent": {"Al": 3.55, "Ba": 5.67, "O": 64.54, "P": 2.13, "Si": 24.11}, "how_its_cells_were_made": "The learned potential PET-MAD-S 1.6 cooled 6 melts of about 101 atoms (starting temperature 4000 to 4300 K) at 88 to 94 K/ps, with its pressure corrected to DFT's, to 45% of their starting temperature, and then to 300 K in a few ps. VASP, in r²SCAN+rVV10 without spin, then relaxed each glass's atoms and volume at 0 K. Springs kept the hot anions from pairing. So fast a quench leaves more disorder than a real glass has, and the composition may really crystallise or unmix.", "cell": "Number 5 of 6. One cell's values scatter about the glass's.", "atoms_in_the_cell": {"Al": 4, "Ba": 5, "O": 66, "P": 2, "Si": 25}, "structure": {"method": "A learned potential's quench, last relaxed in r²SCAN+rVV10 by our DFT code.", "cubic_cell_side_angstrom": 11.619, "positions_angstrom": {"Al": [[8.61, 9.71, 6.73], [4.81, 3.06, 6.41], [9.32, 11.18, 0.55], [10.62, 0.02, 5.25]], "Ba": [[8.05, 2.68, 1.54], [4.56, 8.04, 3.38], [4.31, 3.94, 2.32], [0.47, 10.85, 8.7], [5.41, 8.27, 7.63]], "O": [[10.27, 3.28, 6.38], [0.96, 1.82, 1.87], [7.05, 0.54, 4.39], [4.21, 7.04, 5.7], [10.96, 6.08, 10.63], [8.09, 5.31, 1.38], [2.53, 10.46, 5.1], [0.75, 10.96, 0.84], [3.74, 4.42, 6.2], [9.26, 10.22, 8.24], [3.13, 0.21, 9.35], [1.15, 8.31, 4.45], [11.04, 6.24, 4.05], [4.02, 9.34, 9.27], [2.76, 10.45, 2.52], [0.79, 5.87, 1.28], [7.47, 9.79, 10.21], [9.09, 10.58, 5.22], [8.95, 9.84, 1.61], [4.26, 2.47, 10.2], [11.15, 2.8, 8.8], [3.38, 6.52, 1.82], [0.85, 3.98, 10.86], [5.86, 3.68, 0.29], [7.22, 6.1, 7.71], [10.88, 0.81, 6.95], [6.92, 10.08, 6.18], [8.57, 8.03, 6.77], [8.21, 4.1, 8.87], [9.59, 4.03, 3.91], [7.26, 7.68, 1.81], [7.74, 0.24, 0.17], [6.36, 3.68, 6.93], [4.17, 1.93, 7.57], [9.1, 5.64, 5.86], [0.5, 1.4, 10.87], [6.84, 2.27, 9.78], [2.5, 1.25, 3.81], [5.34, 11.28, 10.64], [1.98, 2.45, 8.97], [0.29, 2.8, 4.27], [7.14, 9.61, 3.56], [1.81, 8.88, 7.02], [10.27, 0.86, 1.15], [0.13, 6.97, 6.42], [0.33, 7.75, 8.87], [3.08, 10.35, 11.53], [1.97, 5.86, 4.91], [10.01, 10.63, 10.65], [5.05, 2.32, 4.86], [8.5, 6.5, 3.53], [6.13, 5.82, 2.97], [2.03, 6.46, 10.99], [0.18, 0.15, 3.9], [9.15, 2.67, 10.74], [6.33, 9.86, 1.04], [9.53, 8.18, 9.92], [8.86, 1.81, 8.33], [9.84, 6.21, 8.27], [4.66, 11.43, 3.98], [9.68, 1.44, 4.59], [1.7, 8.48, 1.16], [11.55, 10.23, 5.98], [2.42, 6.36, 7.52], [5.69, 4.58, 9.35], [5.77, 1.79, 2.44]], "P": [[8.32, 2.69, 9.52], [7.47, 6.21, 2.36]], "Si": [[10.31, 2.18, 7.56], [5.62, 1.18, 3.89], [10.34, 2.86, 4.79], [0.7, 5.53, 11.3], [2.06, 10.05, 1.1], [8.72, 6.5, 7.15], [3.17, 5.88, 6.08], [1.29, 9.52, 5.56], [3.46, 1.77, 8.97], [9.03, 9.72, 9.75], [3.06, 11.35, 3.85], [10.55, 7.05, 9.43], [7.47, 10.68, 4.77], [2.1, 6.9, 0.99], [9.57, 5.61, 4.34], [5.63, 3.3, 10.41], [7.52, 9.28, 2.0], [1.22, 7.44, 7.54], [6.79, 4.58, 8.15], [0.66, 6.8, 4.88], [0.21, 0.89, 0.78], [0.7, 2.7, 9.9], [0.91, 1.51, 3.49], [6.68, 10.75, 11.32], [3.92, 10.62, 10.16]]}}, "density": {"method": "The volume that VASP's r²SCAN+rVV10 gave after the learned potential's quench.", "known_error": "It was 4% from the measured density (root mean square) in 45 oxide glasses and dense films.", "g_per_cm3": 2.77}, "thermal_conductivity": {"method": "Calculated by the harmonic theory of Allen and Feldman, in r²SCAN+rVV10 without spin, by our plane-wave PAW DFT code. That relaxed the cell's atoms again at its volume, to 0.003 eV/Å, and found its force constants by perturbation theory, at 500 eV and Γ. They were interpolated to 4×4×4 wavevectors, with the long-ranged forces of the Born charges. A mode's diffusivity sums its couplings to the others by the heat flux, and we gave that sum's delta function a Gaussian's standard deviation of 1.4 meV, which is four spacings of the lower half of the modes. The modes have Bose–Einstein statistics, and the structure is frozen at every temperature. Anharmonicity, the long free paths of sound waves, any electrons' heat and a film's interfaces are left out.", "known_error": "It usually reads low, and it failed its check on films. For about 55 bulk oxide glasses at room temperature, it gave a median 0.8 of the measured value, and 0.65 to 1.1 for eight in ten. About a quarter of those were measured as diffusivities, which we multiplied by our own heat capacities. For 19 oxide and nitride films the median was 0.8 too, but that range was 0.5 to 1.6, and it predicted the changes between one laboratory's films no better than assuming none. In–Zn and In–Ga–Zn oxides read 0.45 to 0.75, and no oxide of Hf or Zr could be checked. Other temperatures are nearly unchecked, and the cold values can be much lower still, as Si₃N₄'s was at 100 K.", "at_300_k_w_per_m_k": 0.718, "along_x_y_and_z_at_300_k_w_per_m_k": [0.665, 0.813, 0.676], "by_temperature_w_per_m_k": {"100 K": 0.384, "150 K": 0.512, "200 K": 0.602, "250 K": 0.668, "300 K": 0.718, "400 K": 0.787, "500 K": 0.831, "600 K": 0.859}}, "dielectric_response": {"method": "Perturbation theory in r²SCAN+rVV10 by our DFT code, on a shifted 2×2×2 mesh, with the ions' part from the harmonic modes at Γ. One soft mode can dominate that part in a cell.", "known_error": "These weren't themselves checked against measurements. In 356 oxide cells both constants were a median 2% above those of a method in VASP, whose static constant erred by about 25% against measured oxides. That one was 1.6 to 1.8 times too high for five of nine films with much La or Zr, and only 0.4 to 0.6 of the four highest measured constants, those of Nb₂O₅, SrTa₂O₆, LaLuO₃ and a bismuth borate.", "electronic_dielectric_constant": 2.31, "static_dielectric_constant": 5.3, "mean_born_charges_e": {"Al": 2.67, "Ba": 2.57, "O": -1.64, "P": 3.39, "Si": 3.12}}, "run_times": ["r²SCAN+rVV10 relaxation, perturbation theory with a field and Allen–Feldman sums in our DFT code (102 atoms): 487 s on 16 vCPUs (AMD EPYC)."]}